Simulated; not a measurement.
{"formula": "MgZrN2", "space_group": "I4_1/amd", "property": "elastic stiffness", "method": {"name": "r²SCAN, from the stresses under strains of about 1% with the atoms relaxed, at 0 K", "program": "dft", "known_error": "In our tests of r²SCAN on semiconductors and insulators without moments, the bulk modulus was typically 6% from the measured one (167 crystals), and the shear modulus 4%, mostly too high (57)."}, "notes": ["The constants are the independent ones, in Voigt's notation, with x along a and y in the plane of a and b.", "The first three moduli are a polycrystal's, as Hill's means of Reuss's and Voigt's bounds, and they give the sound speeds and the Debye temperature. The hydrostatic bulk modulus is a single crystal's, in the limit of zero pressure. The minimum conductivity is Cahill's estimate of what vibrations alone would carry in the same solid fully disordered, at high temperature, and isn't the crystal's.", "An elastically stable crystal can still have unstable vibrations."], "structure": {"origin_choice": 2, "cell": {"a": 4.457, "c": 9.209}, "sites": [["Mg", "4a", 0, 0.75, 0.125], ["Zr", "4b", 0, 0.25, 0.375], ["N", "8e", 0, 0.25, 0.1347]], "relaxed_in": "r²SCAN", "starting_structure": "a calculated one from the Materials Project"}, "values": {"bulk_modulus_GPa": 198, "shear_modulus_GPa": 142, "young_modulus_GPa": 345, "poisson_ratio": 0.21, "elastically_stable": true, "elastic_constants_GPa": {"C11": 410, "C12": 134, "C13": 119, "C33": 264, "C44": 161, "C66": 173}, "density_g_per_cm3": 5.21, "hydrostatic_bulk_modulus_GPa": 193, "bulk_modulus_bounds_GPa": [193, 203], "shear_modulus_bounds_GPa": [139, 146], "universal_anisotropy_index": 0.33, "bulk_over_shear_modulus": 1.39, "young_moduli_along_x_y_z_GPa": [338, 338, 212], "linear_compressibilities_along_x_y_z_per_TPa": [1.26, 1.26, 2.66], "longitudinal_sound_speed_km_per_s": 8.63, "transverse_sound_speed_km_per_s": 5.23, "mean_sound_speed_km_per_s": 5.78, "debye_temperature_K": 764, "minimum_lattice_thermal_conductivity_W_per_m_K": 2.1}, "ground_state": {"method": "r²SCAN", "program": "dft", "energy_above_hull_meV_per_atom": 0, "magnetic_order": "none"}, "notes_on_the_results": {"notes": ["The remaining notes are on the crystal's structure and ground state.", "At its size, the gap in r²SCAN is typically 20 to 40% too narrow, by our tests, and can be under half the real one."]}, "run_times": {"this_property": ["r²SCAN relaxation in a fixed cell for the elastic constants (8 atoms, 200 k-points, 6 steps): 7 s on 16 vCPUs (AMD EPYC).", "r²SCAN relaxation in a fixed cell for the elastic constants, 3 runs (8 atoms, 200 k-points): from 9 s (3 steps) to 36 s (5 steps) on 4 vCPUs, summing to 65 s.", "Together these used 6.2 vCPU-minutes."]}}